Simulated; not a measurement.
{"material": "amorphous SiO₂/largely crystalline HfO₂ with an oxide layer of 50% Ac and 50% Zr", "family": "dipole layers between amorphous silica and largely crystalline hafnia", "design": {"dopant": "Zr", "codopant": "Ac", "share": 50}, "added_cations_1e14_per_cm2": {"Ac": 3.63, "Zr": 3.63}, "method": "Learned potentials made this structure. NEP89 quenched the two films, and PET-MAD relaxed them, and then, with every mass set to 25 u, melted the middle of the stack at 5000 K, held it at 3200 K for 4.5 ps, cooled it to 1400 K in 9 ps and then to 100 K, and relaxed it. r²SCAN at 500 eV (PAW, Γ point, dipole correction) then relaxed it for up to 12 steps, towards 0.12 eV/Å. Atoms tagged 0 stayed where the potentials put them, and those tagged 2 moved as one body. The undoped stacks' and crystalline oxides' values were calculated beforehand in the DFT code, with the same PAW files. A threshold shift is the vacuum step of a blank, which is the same stack with a layer of HfO₂, less this stack's.", "check_against_measurements": "This method missed its check: for six elements, differences between mean shifts were 0.32 V off, where 0.25 was allowed and predicting no change gives 0.44. That supports a large change's direction, and not its size. The other quantities are unchecked. No measured shift was compared for Ac. No measured shift was compared for Zr.", "limits": "There is no silicon channel, gate metal or fixed charge, and the layer was put at the interface by hand. The potentials have no explicit long-range electrostatics. PET-MAD's energies favour large dipoles more than r²SCAN's do, so it probably exaggerates differences between layers. The slab's free faces can set its gap. The melt's height is fixed by an assumed volume for each oxide, which the added thickness mostly repeats.", "note": "This is one small glass. Its step scatters from glass to glass by 0.6 to 1.2 V, depending on the layer, so only the mean of many is a prediction. A state's shares are as the DFT code divides it among the atoms, and another division would give other shares.", "zero_of_the_shifts": "The blank only adds HfO₂ to HfO₂, which should shift nothing, yet its vacuum step lies 0.26 ± 0.05 V from that of the stack with no layer, for an unknown cause. So the zero of these shifts is unsure by about that much, and those from the blank were mostly more negative than the measured ones.", "threshold_shift_of_all_cells_V": {"mean": -0.488, "standard_error": 0.071, "cells": 126, "mean_from_the_stack_with_no_layer": -0.225}, "r2SCAN": {"vacuum_step_hafnia_less_silica_eV": 0.541, "slab_gap_eV": 4.116, "highest_filled_state_shares": {"O": 0.94, "Si": 0.0, "Hf": 0.02, "Zr": 0.02, "Ac": 0.02}, "lowest_empty_state_shares": {"O": 0.69, "Si": 0.26, "Hf": 0.01, "Zr": 0.02, "Ac": 0.02}, "threshold_shift_V": -0.995, "largest_force_left_eV_per_angstrom": 0.075, "dopants": {"Ac": {"effective_coordination_number": 5.68, "oxygen_bond_angstrom": 2.546, "share_of_its_oxygens_on_Si": 0.42, "share_of_its_oxygens_on_Hf": 0.54}, "Zr": {"effective_coordination_number": 5.47, "oxygen_bond_angstrom": 2.089, "share_of_its_oxygens_on_Si": 0.1, "share_of_its_oxygens_on_Hf": 0.86}}, "Si_O_Si_bridges": 43, "oxygens_on_one_Si": 10, "O_O_bonds": 0}, "structure_from_the_learned_potentials": {"cell_angstrom": [10.5, 10.5, 30.0], "elements": "O O Si Si Si O O O Si O O Si O O Si O Si O Si Si O O O O O Si O Si O O O O Si O Si Si O O Si O O O O Si O O O O O O Si O O Si O O O O O O Si O Si O Si Si O O O Si Si O O O O O O O Hf O O Hf O Hf O Hf Hf O Hf O Hf Hf O O Hf O O O Hf O O O O O O Hf O O Hf O O Hf O O Hf O Hf O Hf O Hf Hf Hf O Hf O Hf O O O Hf O O O O O O O O O Hf O O Hf O O Zr O O O O Zr Zr Ac Ac Ac O O Ac O O O Zr O O O", "tags": "1110001110011001101110100001111000000010001001111010111100111110101110002211112111212211122112112221222112211121111121111221221112121211221111121111111111111111111111", "positions_angstrom": [[5.32, 9.919, 11.513], [9.486, 0.697, 10.835], [0.708, 6.665, 11.315], [5.177, 0.056, 7.209], [10.236, 8.836, 7.595], [8.065, 0.122, 8.908], [4.725, 2.102, 12.967], [2.144, 9.991, 10.609], [7.191, 3.262, 14.457], [1.141, 4.42, 7.989], [4.697, 5.555, 6.029], [9.887, 3.744, 13.656], [0.902, 3.51, 14.146], [2.021, 5.082, 5.624], [1.091, 3.98, 6.422], [0.722, 8.234, 11.858], [5.742, 9.447, 13.061], [6.965, 6.523, 7.172], [9.002, 9.916, 10.001], [4.824, 4.887, 9.844], [1.211, 6.445, 9.763], [5.476, 10.496, 8.772], [7.835, 6.789, 9.496], [4.266, 1.364, 6.81], [8.49, 2.088, 7.18], [3.159, 6.142, 6.154], [2.283, 10.496, 5.839], [5.315, 0.49, 10.312], [4.885, 10.133, 14.328], [1.389, 1.975, 10.806], [4.976, 6.287, 10.67], [9.384, 10.019, 6.799], [2.674, 8.983, 6.352], [4.204, 9.258, 6.93], [2.622, 1.268, 6.822], [8.585, 3.684, 6.836], [8.774, 4.814, 8.016], [2.877, 6.382, 7.742], [2.395, 0.946, 9.965], [6.706, 0.15, 6.603], [2.934, 7.616, 5.471], [1.292, 8.655, 7.184], [0.667, 0.277, 12.657], [8.154, 0.487, 7.33], [1.854, 2.555, 6.244], [8.367, 8.795, 11.002], [3.193, 4.632, 9.683], [7.275, 9.569, 13.464], [5.231, 3.785, 10.969], [9.471, 7.399, 7.402], [5.866, 2.606, 11.93], [7.084, 4.106, 6.245], [7.118, 6.592, 12.058], [0.065, 1.469, 11.692], [6.422, 1.573, 10.806], [5.153, 7.916, 12.961], [10.009, 3.853, 5.99], [5.543, 4.683, 8.392], [2.736, 9.257, 13.193], [9.607, 6.432, 11.333], [8.21, 7.147, 11.004], [2.449, 6.859, 18.732], [1.667, 9.537, 12.097], [2.164, 1.002, 8.382], [5.474, 6.515, 12.248], [2.068, 5.464, 8.805], [9.891, 2.794, 12.3], [3.906, 1.362, 10.309], [7.094, 3.102, 12.85], [8.352, 6.4, 8.035], [6.032, 5.204, 6.919], [10.206, 9.215, 9.176], [9.715, 3.258, 22.885], [2.21, 10.119, 22.266], [4.942, 6.623, 18.988], [9.338, 5.25, 13.747], [7.997, 0.085, 20.275], [7.986, 4.498, 17.378], [3.652, 8.519, 22.714], [10.267, 8.469, 17.417], [10.452, 5.054, 20.959], [8.854, 1.539, 19.209], [10.294, 8.602, 24.529], [6.203, 3.567, 21.317], [2.24, 1.524, 24.191], [3.421, 1.482, 22.528], [3.88, 8.515, 18.73], [5.321, 5.583, 21.612], [4.388, 1.471, 15.207], [4.469, 3.301, 22.681], [9.027, 1.339, 22.68], [0.992, 10.441, 20.544], [0.531, 8.584, 20.261], [7.151, 4.675, 23.425], [6.285, 10.387, 21.548], [10.447, 5.414, 16.246], [10.106, 6.952, 22.644], [7.553, 7.665, 24.456], [6.277, 6.539, 23.504], [2.394, 3.16, 18.655], [10.22, 10.094, 22.39], [1.845, 3.474, 22.391], [2.321, 8.57, 24.345], [7.154, 1.987, 22.109], [2.506, 8.657, 17.126], [0.967, 6.845, 24.104], [2.064, 6.734, 22.406], [10.231, 1.671, 20.942], [6.25, 7.109, 20.472], [2.643, 4.968, 20.518], [2.233, 4.949, 24.414], [6.439, 2.967, 17.692], [4.965, 3.537, 19.467], [6.329, 2.307, 15.425], [8.528, 5.588, 15.64], [2.813, 10.318, 19.13], [9.06, 5.162, 22.646], [1.204, 8.174, 15.173], [1.116, 3.414, 20.388], [4.723, 1.724, 17.32], [1.286, 6.788, 20.434], [3.364, 5.095, 22.705], [0.852, 3.307, 24.085], [7.696, 1.212, 17.606], [8.723, 8.462, 23.051], [10.236, 1.342, 24.373], [3.202, 8.84, 15.132], [8.193, 7.482, 15.732], [4.957, 1.271, 20.756], [7.72, 10.255, 23.049], [3.714, 5.061, 18.641], [10.256, 5.133, 24.426], [10.108, 3.339, 18.883], [5.737, 8.31, 22.267], [7.758, 6.984, 21.988], [3.347, 8.115, 20.788], [4.282, 6.685, 23.766], [4.648, 10.443, 22.952], [10.124, 0.144, 15.592], [7.354, 2.902, 19.49], [8.892, 5.114, 19.178], [2.329, 1.705, 20.754], [7.872, 4.74, 20.914], [1.028, 10.192, 23.979], [5.152, 9.034, 17.271], [0.164, 0.556, 18.612], [0.859, 10.046, 16.948], [3.51, 3.328, 14.968], [7.767, 6.902, 19.141], [4.031, 7.058, 15.345], [2.671, 5.204, 16.801], [3.766, 1.636, 19.16], [4.488, 5.19, 15.386], [1.12, 3.342, 16.524], [2.8, 3.785, 12.52], [7.418, 9.081, 17.742], [0.074, 6.165, 18.774], [4.734, 5.371, 13.16], [9.463, 8.921, 14.156], [1.54, 5.684, 12.227], [2.705, 0.453, 15.747], [8.806, 3.082, 14.774], [1.093, 6.964, 17.068], [5.19, 4.568, 17.144], [5.846, 9.051, 19.869], [6.727, 4.774, 14.896]]}, "structure_after_r2SCAN": {"cell_angstrom": [10.5, 10.5, 30.0], "elements": "O O Si Si Si O O O Si O O Si O O Si O Si O Si Si O O O O O Si O Si O O O O Si O Si Si O O Si O O O O Si O O O O O O Si O O Si O O O O O O Si O Si O Si Si O O O Si Si O O O O O O O Hf O O Hf O Hf O Hf Hf O Hf O Hf Hf O O Hf O O O Hf O O O O O O Hf O O Hf O O Hf O O Hf O Hf O Hf O Hf Hf Hf O Hf O Hf O O O Hf O O O O O O O O O Hf O O Hf O O Zr O O O O Zr Zr Ac Ac Ac O O Ac O O O Zr O O O", "tags": "1110001110011001101110100001111000000010001001111010111100111110101110002211112111212211122112112221222112211121111121111221221112121211221111121111111111111111111111", "positions_angstrom": [[5.486, 10.03, 11.467], [9.561, 0.715, 10.822], [0.814, 6.697, 11.309], [5.177, 0.056, 7.209], [10.236, 8.836, 7.595], [8.065, 0.122, 8.908], [4.948, 2.162, 12.912], [2.313, 9.991, 10.551], [7.425, 3.39, 14.327], [1.141, 4.42, 7.989], [4.697, 5.555, 6.029], [10.111, 3.792, 13.588], [1.107, 3.516, 14.09], [2.021, 5.082, 5.624], [1.091, 3.98, 6.422], [0.912, 8.258, 11.854], [5.96, 9.553, 12.992], [6.965, 6.523, 7.172], [9.024, 9.942, 10.008], [4.847, 4.955, 9.84], [1.231, 6.478, 9.727], [5.476, 10.496, 8.772], [7.886, 6.79, 9.497], [4.266, 1.364, 6.81], [8.49, 2.088, 7.18], [3.159, 6.142, 6.154], [2.283, 10.496, 5.839], [5.409, 0.59, 10.279], [5.125, 10.24, 14.257], [1.481, 1.985, 10.739], [5.024, 6.372, 10.625], [9.384, 10.019, 6.799], [2.674, 8.983, 6.352], [4.204, 9.258, 6.93], [2.622, 1.268, 6.822], [8.585, 3.684, 6.836], [8.774, 4.814, 8.016], [2.877, 6.382, 7.742], [2.5, 0.965, 9.944], [6.706, 0.15, 6.603], [2.934, 7.616, 5.471], [1.292, 8.655, 7.184], [0.836, 0.294, 12.581], [8.154, 0.487, 7.33], [1.854, 2.555, 6.244], [8.398, 8.811, 10.984], [3.22, 4.668, 9.678], [7.498, 9.713, 13.349], [5.313, 3.872, 10.945], [9.471, 7.399, 7.402], [6.04, 2.707, 11.857], [7.084, 4.106, 6.245], [7.214, 6.543, 12.007], [0.187, 1.483, 11.645], [6.528, 1.697, 10.677], [5.366, 8.023, 12.878], [10.009, 3.853, 5.99], [5.543, 4.683, 8.392], [2.983, 9.361, 13.125], [9.71, 6.517, 11.321], [8.295, 7.166, 10.996], [2.848, 6.975, 18.619], [1.871, 9.557, 12.06], [2.164, 1.002, 8.382], [5.581, 6.589, 12.196], [2.068, 5.464, 8.805], [10.07, 2.836, 12.237], [3.993, 1.457, 10.269], [7.295, 3.229, 12.716], [8.352, 6.4, 8.035], [6.032, 5.204, 6.919], [10.206, 9.215, 9.176], [10.203, 3.396, 22.766], [2.697, 10.256, 22.147], [5.356, 6.765, 18.856], [9.591, 5.308, 13.657], [8.478, 0.214, 20.152], [8.312, 4.634, 17.283], [4.139, 8.656, 22.596], [10.566, 8.612, 17.272], [10.93, 5.181, 20.863], [9.286, 1.688, 19.087], [10.781, 8.74, 24.411], [6.67, 3.688, 21.21], [2.727, 1.661, 24.072], [3.908, 1.62, 22.409], [4.258, 8.648, 18.606], [5.802, 5.715, 21.507], [4.679, 1.585, 15.164], [4.956, 3.438, 22.562], [9.514, 1.477, 22.562], [1.474, 10.586, 20.424], [1.063, 8.726, 20.139], [7.638, 4.812, 23.307], [6.767, 10.529, 21.429], [10.73, 5.566, 16.164], [10.594, 7.09, 22.525], [8.04, 7.803, 24.337], [6.765, 6.676, 23.386], [2.814, 3.306, 18.566], [10.708, 10.231, 22.271], [2.332, 3.612, 22.273], [2.808, 8.708, 24.226], [7.642, 2.116, 21.986], [2.817, 8.787, 17.058], [1.454, 6.982, 23.986], [2.551, 6.872, 22.287], [10.691, 1.825, 20.818], [6.645, 7.262, 20.358], [3.1, 5.115, 20.413], [2.72, 5.087, 24.295], [6.834, 3.1, 17.6], [5.392, 3.68, 19.362], [6.603, 2.42, 15.305], [8.814, 5.701, 15.54], [3.271, 10.455, 19.081], [9.547, 5.3, 22.527], [1.539, 8.278, 15.1], [1.549, 3.538, 20.292], [5.115, 1.835, 17.244], [1.724, 6.891, 20.34], [3.851, 5.233, 22.587], [1.339, 3.444, 23.967], [8.138, 1.391, 17.48], [9.21, 8.599, 22.932], [10.723, 1.479, 24.254], [3.527, 8.948, 15.084], [8.458, 7.581, 15.624], [5.436, 1.428, 20.656], [8.207, 10.393, 22.93], [4.11, 5.204, 18.521], [10.744, 5.27, 24.307], [10.518, 3.492, 18.764], [6.224, 8.448, 22.149], [8.236, 7.126, 21.852], [3.884, 8.228, 20.684], [4.769, 6.823, 23.647], [5.135, 10.58, 22.834], [10.461, 0.33, 15.51], [7.767, 3.018, 19.382], [9.284, 5.263, 19.056], [2.79, 1.855, 20.663], [8.368, 4.831, 20.803], [1.515, 10.329, 23.86], [5.453, 9.224, 17.132], [0.632, 0.745, 18.498], [1.197, 10.187, 16.835], [3.754, 3.398, 14.926], [8.152, 7.009, 19.029], [4.405, 7.195, 15.306], [2.996, 5.342, 16.688], [4.204, 1.788, 19.077], [4.729, 5.293, 15.312], [1.437, 3.412, 16.483], [2.96, 3.777, 12.493], [7.779, 9.206, 17.635], [0.456, 6.336, 18.706], [4.846, 5.464, 13.114], [9.722, 9.078, 14.122], [1.656, 5.681, 12.161], [2.996, 0.587, 15.726], [9.017, 3.143, 14.67], [1.415, 7.087, 16.979], [5.52, 4.657, 17.024], [6.304, 9.204, 19.731], [6.988, 4.898, 14.777]]}, "run_times": ["melt and quench of 2 cells with the learned potential PET-MAD, 64 runs (166 atoms): 3,029 to 5,940 s each on 4 vCPUs (AMD EPYC, Intel Xeon).", "r²SCAN relaxation, 128 runs (166 atoms): 300 to 3,095 s each on 16 vCPUs (AMD EPYC, Intel Xeon).", "HSE06 single point, 4 runs (166 atoms): 790 to 1,558 s each on 16 vCPUs (AMD EPYC, Intel Xeon)."]}